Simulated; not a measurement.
{"formula": "Y4RuPd", "space_group": "C2/c", "property": "magnetic ground state among collinear orders", "method": {"name": "r²SCAN", "program": "dft", "known_error": "On metals with no moment on V to Ni or in an f shell in our tests, it told rightly whether a magnet has a net moment or is an antiferromagnet in 4 of 7, gave moments to 7 of 18 that have no magnetic order, and made weak magnets' moments several times too large. Its competing phases and elements may have used any of our builds. Put on one zero, their energies agreed within 0.13 meV per atom in nine of ten, but about one magnetic run in fifty ended in another state."}, "notes": ["The polarisation is averaged over about 0.1 eV."], "caution": "Some of these results are doubtful; see the notes after them.", "structure": {"cell": {"a": 8.307, "b": 12.066, "c": 6.33, "beta": 103.98}, "sites": [["Y", "8f", 0.0977, 0.1741, 0.0315], ["Y", "8f", 0.1945, 0.4247, 0.4376], ["Ru", "4e", 0, 0.0016, 0.25], ["Pd", "4e", 0, 0.6275, 0.25]], "relaxed_in": "r²SCAN", "starting_structure": "a calculated one from the Alexandria database"}, "values": {"magnetic_order": "ferromagnetic", "kind_of_order_is_decided_in_this_method": false, "net_moment_μB_per_formula_unit": 0.27, "magnetisation_T": 0.021, "spin_polarisation_at_fermi_level_percent": 6, "list_of_orders": [{"order": "parallel spins", "energy_meV_per_magnetic_atom": 0}, {"order": "no moments", "energy_meV_per_magnetic_atom": 1.4}]}, "ground_state": {"method": "r²SCAN", "program": "dft", "energy_above_hull_meV_per_atom": 31}, "notes_on_the_results": {"notes": ["By their coarse meshes of k-points, the list's energies can be several meV off.", "The magnetic order is undecided, since the lowest states are too close to rank with confidence. The values are for one of them. The moment lies between the atoms. DFT often gives a metal weak moments that the real one lacks, so this one's may not be real.", "No state is clearly lower than this one, of those found from eight collinear starts. The list's distances and energies, per Y or Ru atom, are from rougher runs with fewer k-points, on the structure relaxed from parallel spins. With the full k-points, and relaxed only where that promised a gain, the best other state lies 1.0 meV per Y or Ru atom higher. One rougher run, whose opposed spins are slight within the atomic spheres, ended 0.5 meV per Y or Ru atom above parallel spins, and isn't counted among the other states."]}}